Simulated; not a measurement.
{"formula": "BaSm2ZnO5", "space_group": "Pnma", "property": "relaxed structure and ground state", "method": {"name": "r²SCAN+D3", "program": "our DFT code", "in_general": "The crystal is relaxed with density functional theory in our DFT code, a plane-wave PAW code, using r²SCAN+D3, with spin. That is r²SCAN, a meta-GGA functional, with the D3(BJ) correction for dispersion forces. DFT starts from a learned potential's guess (PET-MAD or PET-OMat) where that lies near the starting structure, and from the starting structure too where the guess goes far. A few collinear magnetic orders are tried wherever a moment survives, and the relaxation keeps the starting symmetry unless such an order lowers it. All this is at 0 K, for perfectly ordered crystals, without zero-point energy, spin–orbit coupling or a Hubbard U. D3 adds an attraction between pairs of atoms, whose strength goes by their elements and their numbers of neighbours. It is used with Becke–Johnson damping and without its three-body term. D4 has one, but its pair terms differ too, since they depend on charges and have other fitted numbers. In the binding between layers, chains or molecules, that difference outweighed the triples in about half of 38 crystals that we compared. For some elements the pairs' strength can change abruptly with the number of neighbours, which put steps of up to 75 meV per atom in the energies of their measured crystals as we scaled the cells. Such steps turned up with Cr, Mn, Fe, Co, Ni, Ge, Mo, Tc, Ru, Pd, In, Sn, W, Re, Tl and Pb, though seldom with some of them.", "caveats": ["Holding 4f in the core leaves false steps in formation energy. Beyond La's own error against measurement, our sesquioxides in plain r²SCAN are bound too weakly by 0.4 eV for each Pr, 0.25 for Nd and 0.1 for Sm, and too strongly by up to 0.1 for Tb to Er and 0.2 for Tm.", "The steps are smaller in alloys. The energy above competing phases mostly cancels these steps. A frozen 4f shell overstates the lanthanides' contraction. In our r²SCAN tests against measured cells, insulators' volumes were typically 2% too large with Pr or Nd and 1 to 2% too small with Dy to Tm, against 0.5% too large with Y, La or Lu.", "Our PAW files hold the 4f electrons of Sm in the core, as those of a trivalent ion, so its 4f moments and levels are left out unless a method treats that shell by name."]}, "notes": ["Sm is calculated as trivalent, with its 4f electrons held in the core, so their moment and levels are left out. Its PAW file is pslibrary's, regenerated by Quantum ESPRESSO 7.5's atomic code with an added f projector that was set by agreement with VASP.", "Holding 4f in the core leaves false steps in formation energy. Beyond La's own error against measurement, our sesquioxides in plain r²SCAN are bound too weakly by 0.4 eV for each Pr, 0.25 for Nd and 0.1 for Sm, and too strongly by up to 0.1 for Tb to Er and 0.2 for Tm. Gd's and Lu's, with 4f in the valence, are 0.15 and 0.2 too weak on that scale. The steps are smaller in alloys. The energy above competing phases mostly cancels these steps. A frozen 4f shell overstates the lanthanides' contraction. In our r²SCAN tests against measured cells, insulators' volumes were typically 2% too large with Pr or Nd and 1 to 2% too small with Dy to Tm, against 0.5% too large with Y, La or Lu."], "structure": {"cell": {"a": 12.515, "b": 5.79, "c": 7.175}, "sites": [["Ba", "4c", 0.0984, 0.25, 0.0765], ["Sm", "4c", 0.2072, 0.25, 0.6193], ["Sm", "4c", 0.4251, 0.25, 0.8992], ["Zn", "4c", 0.3495, 0.25, 0.3091], ["O", "4c", 0.4011, 0.25, 0.5682], ["O", "8d", 0.065, 0.5066, 0.6702], ["O", "8d", 0.2246, 0.0049, 0.3537]], "relaxed_in": "r²SCAN+D3", "starting_structure": "a measured one from the Crystallography Open Database", "before_relaxation": {"space_group": "Pnma", "cell": {"a": 12.588, "b": 5.812, "c": 7.204}, "sites": [["Ba", "4c", 0.0988, 0.25, 0.0754], ["Sm", "4c", 0.208, 0.25, 0.6186], ["Sm", "4c", 0.425, 0.25, 0.8965], ["Zn", "4c", 0.3501, 0.25, 0.311], ["O", "4c", 0.4004, 0.25, 0.5663], ["O", "8d", 0.0708, 0.5226, 0.6692], ["O", "8d", 0.2174, 0.002, 0.3566]]}}, "values": {"volume_Å3_per_atom": 14.44, "density_g_per_cm3": 7.45, "band_gap_eV": 3.53, "least_direct_gap_eV": 3.53, "magnetic_order_without_4f_moments": "none"}, "measured": ["Measured at an unlisted temperature: a = 12.588 Å, b = 5.812 Å and c = 7.204 Å (Kaduk et al., Journal of Research of the National Institute of Standards and Technology, 1999; COD 1521347). The relaxed volume is 1.4% smaller. In the measured cell, the relaxed fractional coordinates put every atom within 0.12 Å of its measured place."], "notes_on_the_results": {"notes": ["Relaxed BaSm₂ZnO₅: space group Pnma, 36 atoms in the primitive cell, 14.44 Å³ per atom, 7.45 g/cm³", "Neighbours: Ba has 11 O at 2.68 to 3.30 Å and 1 Zn at 3.22 Å. Sm1 and Sm2 have 7 O at 2.35 to 2.45 Å and 1 Zn at 2.85 to 3.09 Å. Zn has 5 O (1 at 1.97, 2 at 2.03 and 2 at 2.13 Å) and 2 Sm at 2.85 and 3.09 Å [ZnO₅ square pyramid]. O1 has 1 Zn at 1.97 Å, 2 Sm at 2.39 and 2.45 Å and 3 Ba (1 at 2.68 and 2 at 2.90 Å). O2 and O3 have 1 Zn at 2.03 to 2.13 Å, 3 Sm at 2.35 to 2.41 Å and 2 Ba at 2.91 to 3.30 Å. The shortest Sm–Sm distance is 3.39 Å, Ba–Sm 3.55 Å and Ba–Ba 3.96 Å.", "Formation energy: −3.144 eV per atom, from bcc Ba (space group Im-3m), rhombohedral Sm (space group R-3m), hcp Zn (space group P6_3/mmc) and O₂ molecules.", "Magnetism: no moments survive from a start with parallel spins. Sm's 4f moment is left out, since its 4f electrons are held in the core.", "Band gap (r²SCAN+D3): 3.53 eV, direct, at Γ."]}, "run_times": {"this_calculation": ["The learned potential PET-OMat, first guess at the structure, which DFT may not use (36 atoms): 8 s on 4 vCPUs (Intel Xeon).", "Our DFT code, r²SCAN+D3 single point (36 atoms, 16 k-points, spin-polarised): 28 s on 4 vCPUs (AMD EPYC).", "Our DFT code, r²SCAN+D3 single point (36 atoms, 80 k-points): 13 s on 16 vCPUs (AMD EPYC).", "Our DFT code, r²SCAN+D3 relaxation (36 atoms, 16 k-points, 6 steps): 11 s on 16 vCPUs (AMD EPYC).", "Our DFT code, r²SCAN+D3 single point with band energies, 3 runs (36 atoms, 16 k-points): from 11 s (bands at 12 k-points) to 16 s (bands at 58 k-points) on 16 vCPUs (AMD EPYC), summing to 42 s.", "Our DFT code, r²SCAN+D3 single point with band energies (36 atoms, 16 k-points, bands at 6 k-points): 19 s on 4 vCPUs (AMD EPYC).", "s-dftd3, D3 dispersion energies at several volumes (36 atoms): 1 s on 4 vCPUs (AMD EPYC).", "Together these used 21 vCPU-minutes."]}}